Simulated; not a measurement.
{"formula": "Mg2ZrIn3", "space_group": "Cmmm", "property": "relaxed structure and formation energy", "method": {"name": "r²SCAN", "program": "dft", "known_error": "On alloys and other crystals with few anions or none in our tests, it missed measured formation enthalpies by 0.05 eV per atom and volumes by 1.5% on average. Its competing phases and elements may have used one too. Put on one zero, their energies agreed within 0.13 meV per atom in nine of ten, but about one magnetic run in fifty ended in another state."}, "notes": ["A learned potential took the relaxation's first steps, and DFT finished it. No distortion of lower symmetry was looked for, except any that an order of spins or orbitals brings, so the crystal may be unstable against one.", "The hull is built from a list of measured and predicted phases of these elements, in the same method. Most of those were relaxed by a learned potential and then loosely by DFT, which in a few left the potential's cell as it was.", "In our tests the cohesive energies of 22 transition metals missed by 0.4 eV per atom on average, and a compound carries its elements' errors in proportion.", "The states at the Fermi level are averaged over about 0.1 eV.", "A label such as In1 counts that element's sites, in the structure's order.", "The formation energy is relative to hcp Mg, ω-Zr (lower in r²SCAN than its usual form) and tetragonal In.", "Our list of phases has no other structure of this formula, so none was compared."], "structure": {"cell": {"a": 4.442, "b": 13.585, "c": 4.317}, "sites": [["Mg", "4i", 0, 0.3324, 0], ["Zr", "2a", 0, 0, 0], ["In", "2c", 0.5, 0, 0.5], ["In", "4j", 0, 0.1673, 0.5]], "relaxed_in": "r²SCAN", "before_relaxation": {"source": "a calculated one from the Alexandria database", "space_group": "Cmmm", "cell": {"a": 4.459, "b": 13.652, "c": 4.353}, "sites": [["Mg", "4i", 0, 0.3335, 0], ["Zr", "2a", 0, 0, 0], ["In", "2c", 0.5, 0, 0.5], ["In", "4j", 0, 0.1673, 0.5]]}}, "values": {"formation_energy_eV_per_atom": -0.287, "energy_above_hull_meV_per_atom": 7, "cohesive_energy_eV_per_atom": 3.01, "band_gap_eV": 0.0, "states_at_fermi_level_per_eV_per_atom": 0.31, "unenhanced_sommerfeld_coefficient_mJ_per_K2_per_mol_of_atoms": 0.73, "density_g_per_cm3": 6.17, "volume_Å3_per_atom": 21.71, "magnetic_order": "none", "dimensions_of_bonding": 3, "is_polar": false, "nearest_neighbours_Å": {"Mg–In": 3.1, "Zr–In": 3.1}, "neighbours": {"Mg": "8 In (4 at 3.10, 2 at 3.11 and 2 at 3.14 Å), 2 Mg at 3.15 Å and 2 Zr at 3.18 Å [cuboctahedron]", "Zr": "8 In (4 at 3.10 and 4 at 3.13 Å) and 4 Mg at 3.18 Å [cuboctahedron]", "In1": "4 Zr at 3.10 Å, 4 Mg at 3.14 Å and 4 In at 3.18 Å [cuboctahedron]", "In2": "6 Mg (4 at 3.10 and 2 at 3.11 Å), 2 Zr at 3.13 Å and 4 In (2 at 3.16 and 2 at 3.18 Å) [cuboctahedron]"}, "lowest_mixture_of_other_formulas": [{"formula": "MgZrIn2", "space_group": "P4/mmm", "share_of_atoms": 0.667, "formation_energy_eV_per_atom": -0.374, "structure_is_from": "Alexandria"}, {"formula": "MgIn", "space_group": "P4/mmm", "share_of_atoms": 0.333, "formation_energy_eV_per_atom": -0.136, "structure_is_from": "the Materials Project"}], "energy_above_that_mixture_meV_per_atom": 7}, "notes_on_the_results": {"notes": ["The relaxed crystal is itself among the listed phases, one from Alexandria.", "No lower state came from starting with parallel or opposed spins."]}, "run_times": {"relaxation_and_ground_state": ["The learned potential PET-MAD, first guess at the structure, which DFT may not use (6 atoms): 9 s on 4 vCPUs (Intel Xeon).", "r²SCAN single point, 11 runs: from 4 s (6 atoms, 240 k-points, light settings) to 25 s (12 atoms, 144 k-points, spin-polarised, light settings) on 4 vCPUs, summing to 2.5 min.", "r²SCAN relaxation (6 atoms, 288 k-points, 5 steps): 10 s on 4 vCPUs (Intel Xeon 6975P-C).", "r²SCAN relaxation (6 atoms, 672 k-points, 4 steps): 10 s on 16 vCPUs (AMD EPYC).", "r²SCAN single point with band energies (6 atoms, 336 k-points, bands at 286 k-points): 4 s on 16 vCPUs (AMD EPYC).", "Together these used 15 vCPU-minutes."]}}